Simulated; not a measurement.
{"formula": "K4LaCe3S8", "space_group": "R-3m", "property": "effective masses", "method": {"name": "r²SCAN+rVV10 without spin–orbit coupling or phonons, as the bare bands' conductivity masses, averaged over each edge's carriers at 300 K", "program": "The DFT code and BoltzTraP2 26.3.1"}, "notes": ["A carrier's mass is the harmonic mean over directions.", "The distance to the next band is the least at one k-point, among the states within 0.1 eV of the edge.", "A density-of-states mass is that of one band with both spins which would hold as many carriers.", "The moments are held in their order, which a real crystal may have lost at 300 K. Another order, even of nearly the same energy, can halve or double a heavy mass.", "Values are capped at 50 mₑ. A heavier mass is only rough, and the interpolation's noise can make it far too light.", "The calculated cell is nearly 4 copies of a smaller one. That folds the bands, so the next band can be the same one, brought from another wavevector.", "The remaining notes are on the crystal's structure and ground state.", "r²SCAN leaves the 4f electron of trivalent Ce at the Fermi level, which can make an insulator a metal. A partly filled 4f shell has several states in r²SCAN, and a calculation can end in one that is up to 0.1 eV per atom above the lowest.", "r²SCAN+rVV10 can choose the wrong magnetic order, or give one to a crystal that really has none."], "caution": "Some of these results are doubtful; see the notes after them.", "structure": {"cell": {"a": 8.465, "c": 21.76}, "sites": [["K", "3a", 0, 0, 0], ["K", "9e", 0.5, 0, 0], ["La", "3b", 0, 0, 0.5], ["Ce", "9d", 0.5, 0, 0.5], ["S", "6c", 0, 0, 0.2366], ["S", "18h", 0.1654, 0.8346, 0.0964]], "relaxed_in": "r²SCAN+rVV10", "starting_structure": "a calculated one from the Alexandria database"}, "values": {"electron_mass_mₑ": 4.0, "electron_masses_by_direction_mₑ": {"in the ab plane": 5.3, "along c": 2.7}, "electron_density_of_states_mass_mₑ": 2.8, "effective_density_of_conduction_states_at_300_K_per_cm3": 1.1e+20, "distance_to_the_next_conduction_band_of_its_spin_eV": 0.0, "distance_to_the_conduction_bottom_of_the_other_spin_eV": 0.12, "hole_mass_mₑ": "over 50", "hole_masses_by_direction_mₑ": {"in the ab plane": "over 50", "along c": "over 50"}, "hole_density_of_states_mass_mₑ": 24, "effective_density_of_valence_states_at_300_K_per_cm3": 2.9e+21, "distance_to_the_next_valence_band_of_its_spin_eV": 0.0, "distance_to_the_valence_top_of_the_other_spin_eV": 2.06}, "ground_state": {"method": "r²SCAN+rVV10", "program": "dft", "energy_above_hull_meV_per_atom": 0, "magnetic_order": "ferromagnetic", "kind_of_order_is_decided_in_this_method": false}, "notes_on_the_results": {"notes": ["Two bands of one spin meet at the conduction bottom, to within 5 meV.", "Holes: 100 mₑ in the ab plane and 1800 along c, with a harmonic mean of 150. Their density-of-states mass, that of one band with both spins which would hold as many carriers as all their valleys do, is 23.8 mₑ. At the edge's own wavevector, the next band of its spin lies 0.04 eV lower. Among the states within 0.1 eV of the edge, that vertical distance falls to zero. The other spin's edge lies about 2.06 eV lower.", "The gap of these bands, 0.84 eV, is well under HSE06's, 2.99, so their edges may be other states than the real ones, or have other shapes.", "The conduction band may be cerium's 4f, which r²SCAN misplaces.", "The remaining notes are on the crystal's structure and ground state.", "The magnetic order is undecided, since the lowest states are too close to rank with confidence.", "Beside the open 4f shell of trivalent Ce, the gap in r²SCAN+rVV10 usually opens at the 4f levels, and one of this size was typically a third of HSE06's in our tests."], "on_the_method": {"known_error": "We have no test on magnets or on bands as narrow as its electrons' and holes', whose masses depend strongly on the functional, and whose real carriers often hop as small polarons."}}, "run_times": {"this_property": ["r²SCAN+rVV10 single point with band energies, 6 runs (16 atoms, 108 k-points, spin-polarised): from 73 s (bands at 1 k-point) to 5.1 min (bands at 320 k-points) on 16 vCPUs (Intel Xeon), summing to 16 min.", "BoltzTraP2, band interpolation and Boltzmann transport (16 atoms, 17 bands, 155 irreducible k-points): 5 s on 4 vCPUs (Intel Xeon).", "Together these used 4.2 vCPU-hours."]}}